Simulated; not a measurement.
{"formula": "Ba", "space_group": "Im-3m", "property": "sound speeds, the Debye temperature, and rough estimates of the thermal conductivity", "method": {"name": "Christoffel's equation for sound, starting from the crystal as relaxed in AM05", "program": "VASP 6.6.1", "run_in": "AM05", "by_quantity": ["Debye temperature, longitudinal speed of sound, transverse speed of sound: AM05, from the elastic constants"], "in_general": "The elastic constants, from strained cells in the ground state's own method, give the speeds and the Debye temperature. Cahill's model gives the conductivity of a glass, and Slack's formula a rough one for the crystal, with no scattering calculated and the anharmonicity guessed from Poisson's ratio. In our test on 51 measured crystals, with r²SCAN's elastic constants, Slack's was typically off by a factor of 2.6, either way. The ground state's own program gives the stresses. Our own scripts fit the elastic constants to them, and apply the published formulas."}, "structure": {"cell": {"a": 4.961}, "sites": [["Ba", "2a", 0, 0, 0]], "relaxed_in": "AM05", "starting_structure": "a measured one from the Crystallography Open Database"}, "values": {"longitudinal_sound_speed_of_a_polycrystal_in_km/s": 2.1, "shear_sound_speed_of_a_polycrystal_in_km/s": 1.25, "Debye_mean_of_the_sound_speeds_in_km/s": 1.31, "highest_sound_speed_in_any_direction_in_km/s": 2.48, "lowest_sound_speed_in_any_direction_in_km/s": 0.78, "acoustic_impedance_of_a_polycrystal_in_MRayl": 7.8, "Debye_temperature_from_the_elastic_constants_in_K": 99, "least_lattice_thermal_conductivity_at_300_K_by_Cahill's_model_in_W/(m_K)": 0.16, "lattice_thermal_conductivity_at_300_K_by_Slack's_formula_in_W/(m_K)": null}, "notes_on_the_results": {"notes": ["Sound, from the elastic constants by VASP's AM05: in a polycrystal 2.10 km/s lengthwise and 1.25 in shear, from a bulk modulus of 8.6 GPa, a shear modulus of 5.8 GPa and a density of 3.74 g/cm³. Its acoustic impedance is 7.8 MRayl.", "The three waves' speeds in km/s are 1.77, 1.70 and 1.70 along a. Over all directions they range from 0.78 to 2.48.", "Debye temperature: 99 K, from a mean speed of 1.31 km/s, which is over the single crystal's directions and weights the slowest waves most.", "Cahill's model gives 0.16 W/(m K) at 300 K for the conductivity that its lattice would have as a glass, which is roughly the least that it could have.", "In AM05 it is a metal, whose electrons carry and scatter heat, so Slack's estimate is left out."]}, "run_times": {"this_calculation": ["The learned potential PET-OMat, finite-difference Hessian to precondition DFT's relaxation, 2 runs (1 atom): 1 s each on 4 vCPUs (AMD EPYC).", "VASP, AM05 relaxation in a fixed cell for the elastic constants, 2 runs (1 atom, 19×19×19 k-mesh, 1 step): 43 to 44 s each on 16 vCPUs (Intel Xeon).", "Together these used 23 vCPU-minutes."]}}